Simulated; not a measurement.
{"formula": "TlAsS2", "space_group": "P2_1/c", "property": "relaxed structure and ground state", "method": {"name": "r²SCAN", "program": "dft", "spin_orbit_shift_from": {"band gap": "r²SCAN+SOC", "formation energy": "r²SCAN+SOC"}, "in_general": "The crystal is relaxed with density functional theory in a plane-wave PAW code, using r²SCAN, a meta-GGA functional, with spin. DFT starts from a learned potential's guess (PET-MAD or PET-OMat) where that lies near the starting structure, and from the starting structure too where the guess goes far. A few collinear magnetic orders are tried wherever a moment survives, and the relaxation keeps the starting symmetry unless such an order lowers it. All this is at 0 K, for perfectly ordered crystals, without zero-point energy, spin–orbit coupling, a Hubbard U or long-range dispersion forces."}, "values": {"volume_Å3_per_atom": 27.13, "density_g_per_cm3": 5.25, "formation_energy_eV_per_atom": -0.332, "cohesive_energy_eV_per_atom": 3.05, "band_gap_eV": 1.93, "least_direct_gap_eV": 2.02, "formation_energy_with_spin_orbit_eV_per_atom": -0.296, "band_gap_with_spin_orbit_eV": 1.83, "magnetic_order": "none"}, "structure": {"cell": {"a": 6.207, "b": 11.491, "c": 12.595, "beta": 104.85}, "sites": [["Tl", "4e", 0.1604, 0.1828, 0.0545], ["Tl", "4e", 0.2662, 0.5574, 0.8945], ["As", "4e", 0.228, 0.6644, 0.1982], ["As", "4e", 0.4666, 0.09, 0.8607], ["S", "4e", 0.1898, 0.558, 0.6499], ["S", "4e", 0.272, 0.0362, 0.6835], ["S", "4e", 0.2813, 0.6859, 0.3751], ["S", "4e", 0.4255, 0.2125, 0.3282]], "relaxed_in": "r²SCAN", "starting_structure": "a measured one from the Crystallography Open Database", "before_relaxation": {"space_group": "P2_1/c", "cell": {"a": 6.114, "b": 11.313, "c": 12.296, "beta": 104.21}, "sites": [["Tl", "4e", 0.1628, 0.1879, 0.0523], ["Tl", "4e", 0.2644, 0.5557, 0.8989], ["As", "4e", 0.227, 0.6649, 0.1948], ["As", "4e", 0.466, 0.0863, 0.8647], ["S", "4e", 0.188, 0.557, 0.651], ["S", "4e", 0.271, 0.039, 0.683], ["S", "4e", 0.285, 0.689, 0.378], ["S", "4e", 0.425, 0.212, 0.333]]}}, "measured": ["Measured at an unlisted temperature: a = 6.114 Å, b = 11.313 Å, c = 12.296 Å and β = 104.21° (Balić-Žunić et al., Neues Jahrbuch für Mineralogie, Abhandlungen 168, 213, 1995; COD 9011731). The relaxed volume is 5.3% larger. In the measured cell, the relaxed fractional coordinates put every atom within 0.07 Å of its measured place."], "notes_on_the_results": {"notes": ["Relaxed TlAsS₂: space group P2_1/c, 32 atoms in the primitive cell, 27.13 Å³ per atom, 5.25 g/cm³", "Neighbours: Tl1 has 6 S at 3.00 to 3.60 Å [1 more S at 3.83 Å]. Tl2 has 5 S at 2.96 to 3.42 Å and 1 Tl at 3.64 Å [1 more S at 3.79 Å]. As1 and As2 have 3 S at 2.18 to 2.33 Å [AsS₃ trigonal pyramid]. S1 and S3 have 1 As at 2.18 to 2.20 Å and 3 Tl at 2.96 to 3.35 Å. S2 has 2 As at 2.33 Å (103° apart) and 3 Tl (1 at 3.24, 1 at 3.27 and 1 at 3.60 Å). S4 has 2 As at 2.31 and 2.33 Å (101° apart) and 2 Tl at 3.42 and 3.44 Å. The shortest Tl–As distance is 3.62 Å.", "DFT ends in this structure both from the starting structure and from a learned potential's guess.", "Formation energy: −0.332 eV per atom, from hcp Tl (space group P6_3/mmc), black As (space group Cmce, not its usual form) and orthorhombic S₈ (space group Fddd).", "Magnetism: no moments survive from a start with parallel spins.", "Band gap (r²SCAN): 1.93 eV, indirect, from a point near k = (0.44, 0, −0.41) to Γ. The least direct gap is 2.02 eV, at a point near k = (0.43, 0.13, 0.26). Here k is in the reciprocal axes of the conventional cell.", "Band gap in r²SCAN, with spin–orbit coupling: 1.83 eV, against 1.93 eV without it. With it the least direct gap is 1.94 eV.", "In r²SCAN the coupling raises the formation energy by 0.036 eV per atom, to −0.296."]}, "run_times": {"this_calculation": ["The learned potential PET-MAD, first guess at the structure, which DFT may not use (32 atoms): 12 s on 4 vCPUs (Intel Xeon).", "r²SCAN single point, 2 runs (32 atoms, 12 k-points, spin-polarised): 23 to 34 s each on 16 vCPUs (Intel Xeon).", "r²SCAN single point (32 atoms, 8 k-points): 21 s on 4 vCPUs (Intel Xeon).", "r²SCAN relaxation, 4 runs (32 atoms): from 20 s (8 k-points, 6 steps) to 43 s (12 k-points, 9 steps) on 16 vCPUs (Intel Xeon), summing to 2.0 min.", "r²SCAN single point with band energies, 5 runs (32 atoms, 12 k-points): from 12 s (bands at 17 k-points) to 46 s (bands at 63 k-points) on 16 vCPUs, summing to 2.2 min.", "r²SCAN+SOC single point with band energies (32 atoms, 8 k-points, bands at 15 k-points): 46 s on 16 vCPUs (Intel Xeon).", "Together these used 98 vCPU-minutes."]}}